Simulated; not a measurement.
{"formula": "U3HfSb5", "space_group": "P6_3/mcm", "property": "Mössbauer parameters", "of": {"nucleus": "121Sb"}, "method": {"name": "r²SCAN+rVV10", "program": "dft", "known_error": "In our tests its isomer shifts missed 16 measured ones by 0.5 mm/s on average, and its quadrupole couplings missed 83 measured ones of various elements, three of them Sb's, by 10% in the median."}, "notes": ["The parameters are for atoms at rest. Velocities are for the γ ray of 37.13 keV. The coupling is eQVzz, for the ground level's tabulated quadrupole moment Q of −543 mb (Stone, IAEA, INDC(NDS)-0833, 2021). A site's number counts its element's sites in the structure's order.", "The hyperfine field rests on the calculated magnetic order, leaves out its orbital and dipolar parts, and isn't given as a value. At Sb in Pd₂MnSb it was 15% too large (Phys. Rev. C 13, OSTI 7362589).", "The isomer shift is against InSb, from the density at the nucleus by a straight line that is fitted to the measured shifts of 16 sites. In our tests that line put InSb itself at +0.47 mm/s, and not at zero. How well it ranks similar crystals hasn't been tested.", "Spin–orbit coupling is left out, which can move the gradients at and beside U, Hf and Sb. In our tests it moved some heavy elements' by next to nothing, and Bi's in Bi₂Se₃ by over half.", "The gradients are those of the magnetic state, whose order, uneven filling of the orbitals or slight distortion can give a site a gradient or an asymmetry that the structure's symmetry forbids.", "Where the asymmetry is near 1, the signs and Vzz's axis say little.", "A range runs over a site's atoms, which the magnetic state makes differ.", "The remaining notes are on the crystal's structure and ground state.", "A partly filled 5f shell has several states in r²SCAN, and a calculation can end in one that is up to 0.1 eV per atom above the lowest, with another gap and another ranking of the magnetic orders. In our tests, r²SCAN's volumes for metals with moments on uranium ran from 4% too small to 7% too large.", "DFT can miss strong correlation in the 5f bands of uranium, so the real states at the Fermi level may be quite different.", "r²SCAN+rVV10 can give a metal moments that are too large, or that the real one lacks, and can choose the wrong order."], "caution": "The crystal's structure or ground state is in some doubt; see the notes after the results.", "values": {"sites": {"Sb1": {"isomer_shift_mm_per_s": {"from": 0.17, "to": 0.28}, "quadrupole_coupling_mm_per_s": -11.76, "Vzz_1e21_V_per_m2": 26.8, "asymmetry": {"from": 0.01, "to": 0.03}, "Vzz_axis": "along c (towards a neighbouring Sb)", "contact_hyperfine_field_T": null}, "Sb2": {"isomer_shift_mm_per_s": {"from": 1.06, "to": 1.09}, "quadrupole_coupling_mm_per_s": {"from": 1.57, "to": 2.03}, "Vzz_1e21_V_per_m2": {"from": -4.63, "to": -3.58}, "asymmetry": {"from": 0.24, "to": 0.95}, "Vzz_axis": "at right angles to c (towards a neighbouring U)", "contact_hyperfine_field_T": null}}, "mean_isomer_shift_mm_per_s": 0.73}, "structure": {"cell": {"a": 9.317, "c": 6.193}, "sites": [["U", "6g", 0.3871, 0, 0.25], ["Hf", "2b", 0, 0, 0], ["Sb", "4d", "1/3", "2/3", 0], ["Sb", "6g", 0.7331, 0, 0.25]], "relaxed_in": "r²SCAN+rVV10", "starting_structure": "a calculated one from the Materials Project"}, "ground_state": {"method": "r²SCAN+rVV10", "program": "dft", "energy_above_hull_meV_per_atom": 0, "magnetic_order": "antiferromagnetic", "kind_of_order_is_decided_in_this_method": false}, "notes_on_the_results": {"notes": ["At Sb1 the calculation gives a contact hyperfine field of size 9.2 to 30.5 T.", "At Sb2 the calculation gives a contact hyperfine field of size 13.5 to 22.2 T.", "By Löwdin's projections, Sb1's valence shell holds 1.52 s and 3.39 p electrons, of which the p orbital along the axis of Vzz holds 0.97 electrons, and the two across it 1.21 each on average; Sb2's valence shell holds 1.46 s and 3.53 p electrons, of which the p orbital along the axis of Vzz holds 1.21 electrons, and the two across it 1.16 each on average. These counts move charge from anions to cations, so they compare only between sites with like neighbours, and to about 0.03 electron. In our tests such counts followed large changes of a gradient, but not always those of about 10%. In a few test crystals an s electron was worth about −19 mm/s of shift, and a p electron +1.", "The remaining notes are on the crystal's structure and ground state.", "The ground state's moments on uranium are the spins alone, without the orbital moments that spin–orbit coupling brings. The real moments on uranium, and their order, may be quite different, and in many such metals they vanish.", "The magnetic order is undecided, since the lowest states are too close to rank with confidence.", "In its magnetic order, a distortion shifts atoms by up to 0.01 Å, which is averaged out in the structure that is given."]}, "run_times": {"this_property": ["r²SCAN+rVV10 single point with electric field gradients, 2 runs (36 atoms, spin-polarised): 17 min (60 k-points) and 41 min (126 k-points) on 16 vCPUs (AMD EPYC).", "r²SCAN+rVV10 single point (36 atoms, 144 k-points, spin-polarised): 42 min on 16 vCPUs (AMD EPYC).", "Together these used 27 vCPU-hours."]}}